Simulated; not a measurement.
{"formula": "PbMnIn2I6", "space_group": "R3", "property": "relaxed structure and formation energy", "method": {"name": "r²SCAN+U+rVV10 (U = 1.7 eV on Mn)", "program": "dft", "known_error": "On oxides and halides with a U in our tests, it missed measured formation enthalpies by 0.03 eV per atom and volumes by 2% on average. Its competing phases and elements may have used any of our builds. Put on one zero, their energies agreed within 0.13 meV per atom in nine of ten, but about one magnetic run in fifty ended in another state."}, "notes": ["A learned potential took the relaxation's first steps, and DFT finished it. No distortion of lower symmetry was looked for, except any that an order of spins or orbitals brings, so the crystal may be unstable against one.", "The values with spin–orbit coupling rest on a further run, with no atom moved and the spins started along c. All the others leave it out. In our tests on four compounds of Pb, formation energies lay 0.12 eV per atom below measured enthalpies on average without the coupling, and 0.03 below with it.", "The hull is built from a list of measured and predicted phases of these elements, in the same method. Most of those were relaxed by a learned potential and then loosely by DFT, which in a few left the potential's cell as it was.", "The energies of the metals with a U, and of O₂, F₂ and Cl₂, each have a shift that is fitted to measured formation enthalpies.", "A label such as In1 counts that element's sites, in the structure's order.", "Our list of phases has no other structure of this formula, so none was compared.", "Its gap is called direct or indirect in the zone of the magnetic cell, which is twice as large as the crystal's primitive cell and folds its bands.", "In our tests on five chlorides and bromides, the gap in r²SCAN with a U was up to 1.5 eV too narrow.", "With spin–orbit coupling a gap in r²SCAN+U+rVV10 is usually too narrow, so it needn't be nearer the real one than the gap without.", "r²SCAN+U+rVV10 can choose the wrong magnetic order, or give one to a crystal that really has none."], "caution": "Some of these results are doubtful; see the notes after them.", "values": {"formation_energy_eV_per_atom": -0.607, "energy_above_hull_meV_per_atom": 75, "band_gap_eV": 2.32, "gap_is_direct": false, "least_direct_gap_eV": 2.41, "density_g_per_cm3": 5.12, "volume_Å3_per_atom": 40.61, "magnetic_order": "antiferromagnetic", "kind_of_order_is_decided_in_this_method": true, "net_moment_μB_per_formula_unit": 0.0, "formation_energy_with_spin_orbit_eV_per_atom": -0.57, "band_gap_with_spin_orbit_eV": 1.89, "dimensions_of_bonding": 3, "is_polar": true, "nearest_neighbours_Å": {"Mn–I": 2.89, "Pb–I": 3.17, "In–I": 3.46}, "neighbours": {"Pb": "6 I (3 at 3.17 and 3 at 3.23 Å) [PbI₆ octahedron, angles 87 to 96°]", "Mn": "6 I (3 at 2.89 and 3 at 2.93 Å) [MnI₆ octahedron, angles 88 to 94°]", "In1": "6 I (3 at 3.47 and 3 at 3.49 Å)", "In2": "6 I (3 at 3.46 and 3 at 3.52 Å)", "I1": "1 Mn at 2.89 Å, 1 Pb at 3.23 Å and 2 In at 3.49 and 3.52 Å", "I2": "1 Mn at 2.93 Å, 1 Pb at 3.17 Å and 2 In at 3.46 and 3.47 Å"}, "lowest_mixture_of_other_formulas": [{"formula": "InI", "space_group": "Cmcm", "share_of_atoms": 0.4, "formation_energy_eV_per_atom": -0.522, "structure_is_from": "the Materials Project"}, {"formula": "MnI2", "space_group": "P-3m1", "share_of_atoms": 0.3, "formation_energy_eV_per_atom": -0.848, "structure_is_from": "the Materials Project"}, {"formula": "PbI2", "space_group": "P6_3mc", "share_of_atoms": 0.3, "formation_energy_eV_per_atom": -0.732, "structure_is_from": "the Materials Project"}], "energy_above_that_mixture_meV_per_atom": 75}, "structure": {"cell": {"a": 8.304, "c": 20.402}, "sites": [["Pb", "3a", 0, 0, 0], ["Mn", "3a", 0, 0, 0.4983], ["In", "3a", 0, 0, 0.2869], ["In", "3a", 0, 0, 0.7919], ["I", "9b", 0.0129, 0.4108, 0.2407], ["I", "9b", 0.0803, 0.719, 0.0789]], "relaxed_in": "r²SCAN+U+rVV10 (U = 1.7 eV on Mn)", "before_relaxation": {"source": "a calculated one from the Alexandria database", "space_group": "R3", "cell": {"a": 8.329, "c": 21.073}, "sites": [["Pb", "3a", 0, 0, 0], ["Mn", "3a", 0, 0, 0.4987], ["In", "3a", 0, 0, 0.2925], ["In", "3a", 0, 0, 0.7961], ["I", "9b", 0.0152, 0.4142, 0.2389], ["I", "9b", 0.0849, 0.7236, 0.0806]]}}, "notes_on_the_results": {"notes": ["Through its 6 I, Pb shares a face with 1 In, edges with 3 In, and corners with 6 Mn and 3 In. Through its 6 I, Mn shares a face with 1 In, edges with 3 In, and corners with 6 Pb and 3 In. Through its 6 I, In1 shares a face with 1 Mn, edges with 3 Pb, and corners with 3 Mn and 6 In (In–I–In 112 to 118°). Through its 6 I, In2 shares a face with 1 Pb, edges with 3 Mn, and corners with 3 Pb and 6 In (In–I–In 112 to 118°).", "The formation energy is relative to fcc Pb, Mn's fitted energy, fcc In and solid I₂.", "Occupations of the d shells' natural orbitals, out of 1 for each spin, with U = 1.7 eV on Mn: Mn, majority 1.00 × 3, 0.99 × 2 and minority 0.11 × 2, 0.03 × 3.", "Its band edges weren't searched for again with spin–orbit coupling, so its gap with that may be too wide."]}, "run_times": {"relaxation_and_ground_state": ["The learned potential PET-OMat, first guess at the structure, which DFT may not use (10 atoms): 9 s on 4 vCPUs (AMD EPYC).", "r²SCAN+U+rVV10 single point, 3 runs (10 atoms, spin-polarised): from 28 s (3×3×3 k-mesh, light settings) to 34 s (3×3×3 k-mesh) on 4 vCPUs (Intel Xeon), summing to 92 s.", "r²SCAN+U+rVV10 single point, 3 runs (20 atoms, 16 k-points, spin-polarised, light settings): 8 to 15 s each on 16 vCPUs, summing to 31 s.", "r²SCAN+U+rVV10 relaxation, 4 runs (spin-polarised): from 9 s (10 atoms, 98 k-points, 2 steps) to 84 s (20 atoms, 64 k-points, 2 steps) on 16 vCPUs, summing to 2.5 min.", "r²SCAN+U+rVV10 relaxation (20 atoms, 60 k-points, spin-polarised, 2 steps): 7.0 min on 32 vCPUs (Intel Xeon).", "r²SCAN+U+rVV10 single point (20 atoms, 60 k-points, spin-polarised): 14 min on 16 vCPUs (Intel Xeon).", "r²SCAN+U+rVV10 single point with band energies, 4 runs (20 atoms, spin-polarised): from 70 s (12 k-points, bands at 13 k-points) to 4.6 min (64 k-points, bands at 95 k-points) on 16 vCPUs (Intel Xeon), summing to 10 min.", "r²SCAN+U+rVV10+SOC single point with band energies (20 atoms, 12 k-points, bands at 13 k-points): 42 s on 16 vCPUs (AMD EPYC).", "Together these used 11 vCPU-hours."]}}